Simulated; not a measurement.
{"formula": "ErAu", "space_group": "Pm-3m", "property": "relaxed structure and ground state", "method": {"name": "B3LYP", "program": "our DFT code", "in_general": "The crystal is relaxed with density functional theory in our DFT code, a plane-wave PAW code, using B3LYP, a hybrid functional that was fitted to molecules, with a fifth of exact exchange, with spin. DFT starts from a learned potential's guess (PET-MAD or PET-OMat) where that lies near the starting structure, and from the starting structure too where the guess goes far. A few collinear magnetic orders are tried wherever a moment survives, and the relaxation keeps the starting symmetry unless such an order lowers it. All this is at 0 K, for perfectly ordered crystals, without zero-point energy, spin–orbit coupling, a Hubbard U or long-range dispersion forces. Here r²SCAN relaxes each crystal first and searches its magnetic orders. B3LYP then relaxes it again on a coarser k-mesh, and its energy is corrected to the usual mesh by the change that r²SCAN shows between the two. In HSE06, where we tested it, that leaves an error of about 2 meV per atom in an insulator, and up to 20 in a metal. Where both functionals give a crystal no moments and a gap of over 0.15 eV, and r²SCAN shows that the coarser mesh displaces its structure, that is corrected in the same way.", "caveats": ["Holding 4f in the core can leave false steps in formation energy against La and Lu, which keep it in the valence. We haven't measured them in B3LYP. A frozen 4f shell overstates the lanthanides' contraction. In our r²SCAN tests against measured cells, insulators' volumes were typically 2% too large with Pr or Nd and 1 to 2% too small with Dy to Tm, against 0.5% too large with Y, La or Lu.", "Our PAW files hold the 4f electrons of Er in the core, as those of a trivalent ion, so its 4f moments and levels are left out unless a method treats that shell by name."]}, "notes": ["Er is calculated as trivalent, with its 4f electrons held in the core, so their moment and levels are left out. Its PAW file is pslibrary's, regenerated by Quantum ESPRESSO 7.5's atomic code with an added f projector that was set by agreement with VASP.", "Holding 4f in the core can leave false steps in formation energy against La and Lu, which keep it in the valence. We haven't measured them in B3LYP. A frozen 4f shell overstates the lanthanides' contraction. In our r²SCAN tests against measured cells, insulators' volumes were typically 2% too large with Pr or Nd and 1 to 2% too small with Dy to Tm, against 0.5% too large with Y, La or Lu.", "B3LYP began from r²SCAN's result, and ran on a coarser k-mesh. Its energy is corrected to the usual mesh by the change that r²SCAN shows between the two, which in a metal leaves it uncertain by 5 to 20 meV per atom."], "values": {"volume_Å3_per_atom": 23.35, "density_g_per_cm3": 12.95, "band_gap_eV": 0.0, "magnetic_order_without_4f_moments": "none"}, "structure": {"cell": {"a": 3.601}, "sites": [["Er", "1a", 0, 0, 0], ["Au", "1b", 0.5, 0.5, 0.5]], "relaxed_in": "B3LYP", "starting_structure": "a measured one from the Crystallography Open Database", "before_relaxation": {"space_group": "Pm-3m", "cell": {"a": 3.535}, "sites": [["Er", "1a", 0, 0, 0], ["Au", "1b", 0.5, 0.5, 0.5]]}}, "measured": ["Measured at an unlisted temperature: a = 3.535 Å (McMasters et al., Journal of the Less Common Metals, 1971; COD 1510124). The relaxed volume is 5.7% larger."], "notes_on_the_results": {"notes": ["Relaxed ErAu: space group Pm-3m, 2 atoms in the primitive cell, 23.35 Å³ per atom, 12.95 g/cm³", "Neighbours: Er has 8 Au at 3.12 Å and 6 Er at 3.60 Å. Au has 8 Er at 3.12 Å and 6 Au at 3.60 Å.", "Formation energy: −0.988 eV per atom, from hcp Er (space group P6_3/mmc) and fcc Au (space group Fm-3m).", "Magnetism: no moments. Er's 4f moment is left out, since its 4f electrons are held in the core. No lower state with moments came from a search in r²SCAN.", "r²SCAN had relaxed the crystal to 22.10 Å³ per atom.", "Band gap (B3LYP): none, so it is a metal."]}, "run_times": {"this_calculation": ["Our DFT code, r²SCAN single point, 6 runs (2 atoms): from 2 s (256 k-points, spin-polarised) to 5 s (1,372 k-points, spin-polarised, light settings) on 4 vCPUs (AMD EPYC), summing to 18 s.", "Our DFT code, r²SCAN relaxation, 2 runs (2 atoms): 12 s (2,048 k-points, 6 steps) and 13 s (4,394 k-points, 4 steps) on 4 vCPUs (AMD EPYC).", "Our DFT code, B3LYP relaxation (2 atoms, 11×11×11 k-mesh, 4 steps): 3.4 min on 16 vCPUs (AMD EPYC).", "Together these used 58 vCPU-minutes."]}}